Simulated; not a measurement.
{"formula": "Na4LaAc3Te8", "space_group": "R-3m", "property": "relaxed structure and formation energy", "method": {"name": "r²SCAN+rVV10", "program": "dft", "known_error": "On compounds with a large volume per atom in our tests, it missed measured formation enthalpies by 0.06 eV per atom and volumes by 1.7% on average."}, "notes": ["A learned potential took the relaxation's first steps, and DFT finished it. No distortion of lower symmetry was looked for, except any that an order of spins or orbitals brings, so the crystal may be unstable against one.", "The values with spin–orbit coupling rest on a further run, with no atom moved. All the others leave it out.", "The hull is built from a list of measured and predicted phases of these elements, in the same method. Most of those were relaxed by a learned potential and then loosely by DFT, which in a few left the potential's cell as it was.", "A label such as Na1 counts that element's sites, in the structure's order.", "The formation energy is relative to bcc Na, double hcp La, fcc Ac and trigonal Te.", "Our list of phases has no other structure of this formula, so none was compared.", "Actinium has no stable isotope, so this crystal is radioactive.", "The gap in r²SCAN+rVV10 is typically 20 to 30% too narrow, by our tests.", "With spin–orbit coupling a gap in r²SCAN+rVV10 is usually too narrow, so it needn't be nearer the real one than the gap without."], "caution": "Some of these results are doubtful; see the notes after them.", "values": {"formation_energy_eV_per_atom": -1.647, "energy_above_hull_meV_per_atom": 2, "cohesive_energy_eV_per_atom": 4.17, "band_gap_eV": 1.86, "density_g_per_cm3": 5.61, "volume_Å3_per_atom": 35.78, "magnetic_order": "none", "formation_energy_with_spin_orbit_eV_per_atom": -1.641, "band_gap_with_spin_orbit_eV": 1.65, "dimensions_of_bonding": 3, "is_polar": false, "nearest_neighbours_Å": {"La–Te": 3.25, "Na–Te": 3.27, "Ac–Te": 3.32}, "neighbours": {"Na1": "6 Te at 3.34 Å [NaTe₆ octahedron]", "Na2": "6 Te (4 at 3.27 and 2 at 3.28 Å) [NaTe₆ octahedron]", "La": "6 Te at 3.25 Å [LaTe₆ octahedron]", "Ac": "6 Te at 3.32 Å [AcTe₆ octahedron]", "Te1": "3 Na at 3.28 Å and 3 Ac at 3.32 Å", "Te2": "1 La at 3.25 Å, 3 Na (2 at 3.27 and 1 at 3.34 Å) and 2 Ac at 3.32 Å"}, "lowest_mixture_of_other_formulas": [{"formula": "NaAcTe2", "space_group": "R-3m", "share_of_atoms": 0.75, "formation_energy_eV_per_atom": -1.651, "structure_is_by_analogy": true}, {"formula": "NaLaTe2", "space_group": "R-3m", "share_of_atoms": 0.25, "formation_energy_eV_per_atom": -1.645, "structure_is_by_analogy": true}], "energy_above_that_mixture_meV_per_atom": 2}, "structure": {"cell": {"a": 9.432, "c": 22.287}, "sites": [["Na", "3a", 0, 0, 0], ["Na", "9e", 0.5, 0, 0], ["La", "3b", 0, 0, 0.5], ["Ac", "9d", 0.5, 0, 0.5], ["Te", "6c", 0, 0, 0.2516], ["Te", "18h", 0.1634, 0.8366, 0.5834]], "relaxed_in": "r²SCAN+rVV10", "before_relaxation": {"source": "a calculated one from the Alexandria database", "space_group": "R-3m", "cell": {"a": 9.5, "c": 22.614}, "sites": [["Na", "3a", 0, 0, 0], ["Na", "9e", 0.5, 0, 0], ["La", "3b", 0, 0, 0.5], ["Ac", "9d", 0.5, 0, 0.5], ["Te", "6c", 0, 0, 0.2502], ["Te", "18h", 0.1634, 0.8366, 0.5819]]}}, "notes_on_the_results": {"notes": ["Through its 6 Te, Na1 shares edges with 6 Na and 6 Ac, and corners with 6 La. Through its 6 Te, Na2 shares edges with 6 Na, 2 La and 4 Ac, and corners with 6 Ac. Through its 6 Te, La shares edges with 6 Na and 6 Ac, and corners with 6 Na. Through its 6 Te, Ac shares edges with 6 Na, 2 La and 4 Ac, and corners with 6 Na.", "No moments survive from a start with parallel spins.", "Whether the band gap is direct is left open, since the calculated cell is nearly 4 copies of a smaller one, whose bands it folds together."]}, "run_times": {"relaxation_and_ground_state": ["The learned potential PET-MAD, first guess at the structure, which DFT may not use (16 atoms): 18 s on 4 vCPUs (AMD EPYC).", "r²SCAN+rVV10 single point, 2 runs (16 atoms, 16 k-points): 46 s and 92 s (spin-polarised) on 4 vCPUs (Intel Xeon).", "r²SCAN+rVV10 relaxation, 2 runs (16 atoms): 46 s (4×4×4 k-mesh, 2 steps) and 2.5 min (16 k-points, 8 steps) on 16 vCPUs (Intel Xeon).", "r²SCAN+rVV10 single point with band energies, 3 runs (16 atoms, 16 k-points): from 18 s (bands at 19 k-points) to 27 s (bands at 30 k-points) on 16 vCPUs (Intel Xeon), summing to 68 s.", "r²SCAN+rVV10 single point with band energies (16 atoms, 16 k-points, bands at 4 k-points): 3.3 min on 4 vCPUs (Intel Xeon).", "r²SCAN+rVV10+SOC single point with band energies, 2 runs (16 atoms, 16 k-points): 2.6 min (bands at 11 k-points) and 13 min (with a search for the band edges over many further k-points) on 16 vCPUs (Intel Xeon).", "Together these used 5.8 vCPU-hours."]}}